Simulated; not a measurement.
{"step": "Mo(CH3C(CH2)(CH3)N)((CH3)3CN)(N(CH3)2)2* → Mo((CH3)3CN)(N(CH3)2)2* + CH3C(CH2)(CH3)N*", "face": "Mo₃Si(110)", "about": "Part of a network of reactions for the thermal atomic layer deposition of Mo3Si on itself. The slab was cut from the crystal at rev-vdW-DF2's lattice (a = 4.891 Å), and is 6.7 Å thick, with its lowest 44% of atoms held and Si outermost. In rev-vdW-DF2 it had the lowest surface energy of 15 endings of 5 low-index faces that aren't polar, each in its smallest cell, at chemical potentials midway between those of the film's equilibria with its two neighbouring solids. In rev-vdW-DF2's tests of this slab with Cl, CO and an adatom, a finer k-mesh than the energies' moved an energy of adsorption by up to 0.008 eV (0.5%), a wider cell (where the site was the same) by 0.005 eV (0.3%), and more held layers by 0.05 eV (3.1%), where the percentages are of those energies' mean size.", "method": "Plane-wave PAW DFT in our DFT code. rev-vdW-DF2 made the structures and vibrations, from starts that learned potentials proposed, and r²SCAN+rVV10, optB88-vdW and RPBE are single points on those structures. optB88-vdW is close kin to rev-vdW-DF2, so their agreement shows little, and RPBE has no dispersion, so it binds large fragments too weakly. A star marks what is adsorbed. Each fragment is alone in its cell on a clean face, where a film that grows is crowded and rough. Energies are electronic, with no zero-point energy unless they say so. The slab is Mo72Si36, with its lowest 48 atoms held, in a cell of 2.03 nm² by 25 Å, with a dipole correction. Its k-mesh is 2×2 shifted for structures and 2×2 shifted for energies, which are extrapolated from a Gaussian smearing of 0.2 eV. Each energy had a search for lower electronic states. rev-vdW-DF2's also tested for a magnet, and the other methods have spin only where it found one. Wavenumbers are with the slab held still, so by the reduced mass the stretch of a bond to one of its atoms is too low, by up to about half where that atom is much the lighter. Reactants and products are each at their lowest found, and apart, from runs that aren't among those timed here. Atoms count as bonded within 1.22 times the sum of their covalent radii plus 0.1 Å, and hollows of different stacking aren't told apart.", "search": "The learned potential PET-MAD began 18 scans and 40 guesses with the bonds half made, and refined the lowest, which it also tried at 24 other places. Another learned potential climbed from 32 copies of the lowest tops. DFT tried 2 of the lowest paths, and a lower one may exist. Moves between sites and conformers are taken to be faster than the step. One calculator jumped between all these structures, which is the likely cause of any warning on its trajectory's energy.", "known_errors": ["Against 15 barriers of small molecules on Ru, Rh, Ir and NiAl, derived from measurements (three are those of functionals that match molecular beams, one of them RPBE), the mean absolute error was 0.41 eV (46% of the mean size) in rev-vdW-DF2, 0.50 (55%) in r²SCAN+rVV10, 0.35 (39%) in optB88-vdW and 0.16 (18%) in RPBE. On average rev-vdW-DF2 put the 7 from the gas 0.56 eV (77%) too low, the 5 splittings on the surface 0.29 eV (31%) too low and the 3 recombinations 0.28 eV (22%) too high. In rev-vdW-DF2, 29 differences between them of over 0.2 eV (0.87 on average) were 58% off, and 86% had the right sign. So rev-vdW-DF2 missed our pass mark (0.2 eV and 25%, with differences under 50% off and 85% right in sign). RPBE met it. Trends between faces are barely tested. No measured case had a halogen, a precursor or a large ligand, or was on Mo or a silicide.", "In all 26 whole reactions that were checked against tabulated enthalpies (of metal halides, carbonyls and RuO₄), all four methods put the way from the gaseous precursor to the film too far uphill, by a mean 1.6 to 1.9 eV a molecule (47% to 57% of the mean size). Their spread doesn't show this error, and how it's shared among the steps is unknown.", "A random 162 steps were searched again on PET-MAD alone, about three times as hard and from another seed. In rev-vdW-DF2 its top was over 0.1 eV lower (about 14% of a typical barrier) in 24, and that much higher in 11. Only 10 of the lower ones were converged saddles that lead to the products, and those were at most 0.5 eV lower.", "As a test of the program alone, VASP made r²SCAN+rVV10 single points on the same structures for 1099 steps of smaller fragments without spin. Its barriers differed from our DFT code's by a mean 0.004 eV (0.6% of their mean size), and by at most 0.03."], "outcome": "The top is a saddle that was converged on DFT's forces, with a negative curvature along its mode. DFT relaxations from its two sides gave the structures before and after it. Those could stop at 0.05 eV/Å, so either may be a shelf and no true minimum.", "top_above_the_reactants_eV": {"rev-vdW-DF2": 1.32, "r²SCAN+rVV10": 1.44, "optB88-vdW": 1.32, "RPBE": 1.35, "range": "0.12 eV, 9% of their mean size (0.12 eV without RPBE)"}, "reaction_energy_eV": {"rev-vdW-DF2": -0.39, "r²SCAN+rVV10": -0.37, "optB88-vdW": -0.29, "RPBE": -0.92, "range": "0.63 eV, 128% of their mean size (0.10 eV without RPBE)", "signs": "agree"}, "rates": {"about": "By transition-state theory, at kT/h over the highest in free energy of the top and the two sides, with no tunnelling, diffusion or count of equivalent paths. Where two fragments meet, a constant is per site, and is to be multiplied by both coverages. The adsorbate's atoms vibrate harmonically on a rigid slab, with imaginary modes and those under 50 cm⁻¹ raised to that, which understates the entropy of what is loosely bound.", "°C": [200, 300, 400], "forward": {"rev-vdW-DF2_zero_point_change_to_the_top_eV": -0.04, "rev-vdW-DF2_prefactor_over_the_top_at_300_°C_per_s": "1.9e+13", "log10_rate_constant_per_s": {"rev-vdW-DF2": [-0.4, 2.0, 3.7], "r²SCAN+rVV10": [-1.8, 0.9, 2.8], "optB88-vdW": [-0.5, 2.0, 3.7], "RPBE": [-0.7, 1.7, 3.5], "range": [1.4, 1.1, 0.9], "range_without_RPBE": [1.4, 1.1, 0.9]}}, "backward": {"rev-vdW-DF2_zero_point_change_to_the_top_eV": -0.06, "rev-vdW-DF2_prefactor_over_the_top_at_300_°C_per_s": "1.5e+12", "log10_rate_constant_per_s": {"rev-vdW-DF2": [-5.5, -2.4, -0.2], "r²SCAN+rVV10": [-6.5, -3.2, -0.9], "optB88-vdW": [-4.4, -1.5, 0.5], "RPBE": [-11.4, -7.3, -4.4], "range": [7.0, 5.8, 4.9], "range_without_RPBE": [2.1, 1.7, 1.4]}}}, "in_rev-vdW-DF2": {"apart": {"Mo(CH3C(CH2)(CH3)N)((CH3)3CN)(N(CH3)2)2*": "Mo to 2 Mo and 2 Si; C to 1 Si; N to 1 Mo; N to 1 Si (×2)", "Mo((CH3)3CN)(N(CH3)2)2*": "Mo to 3 Mo and 3 Si; N to 1 Si (×2)", "CH3C(CH2)(CH3)N*": "C to 1 Si; N to 2 Mo and 1 Si"}, "along_the_path": {"before": {"eV_against_the_top_on_the_structures_mesh": -1.3, "parting_Mo1–N14_Å": 1.95, "bonded": "Mo to 2 Mo and 2 Si; C to 1 Si; N to 1 Mo; N to 1 Si (×2)"}, "top": {"eV_against_the_top_on_the_structures_mesh": 0.0, "parting_Mo1–N14_Å": 2.72, "bonded": "Mo to 2 Mo and 2 Si; C to 1 Si; N to 2 Mo; N to 1 Si (×2)"}, "after": {"eV_against_the_top_on_the_structures_mesh": -0.3, "parting_Mo1–N14_Å": 3.64, "bonded": "Mo to 2 Mo and 2 Si; C to 1 Si; N to 2 Mo and 1 Si; N to 1 Si (×2)"}}, "at_the_top": {"bonds_to_the_slab_Å": {"Mo1–Mo(s)": [2.48, 3.13], "Mo1–Si(s)": [2.64, 2.86], "C2–Si(s)": [1.9], "N14–Mo(s)": [2.03, 2.25], "N28–Si(s)": [1.77], "N42–Si(s)": [1.84]}, "own_bonds_Å": {"C2–C5": 1.53, "C5–C6": 1.53, "C5–C10": 1.53, "C5–N14": 1.53, "C15–C19": 1.54, "C19–C20": 1.54, "C19–C24": 1.53, "Mo1–N28": 1.98, "C19–N28": 1.49, "Mo1–N33": 1.97, "C29–N33": 1.46, "N33–C34": 1.45, "Mo1–N42": 2.52, "C38–N42": 1.47, "N42–C43": 1.48}, "bader_charge_e": -2.52, "bader_charges_e": {"Mo1": 1.17, "C2": -0.62, "C5": 0.31, "C6": 0.0, "C10": 0.01, "N14": -1.16, "C15": 0.02, "C19": 0.36, "C20": 0.01, "C24": 0.03, "N28": -1.46, "C29": 0.33, "N33": -1.04, "C34": 0.33, "C38": 0.3, "N42": -1.36, "C43": 0.28}, "work_function_eV": {"clean": 4.7, "with_it": 3.77}, "d_band_centre_of_the_bonded_atoms_when_clean_eV": -0.28, "largest_move_of_a_slab_atom_Å": 0.5, "wavenumbers_cm-1": "124i 49 68 69 82 93 109 124 132 134 143 146 162 178 185 187 199 214 217 240 250 254 257 266 271 277 281 289 297 302 312 316 323 338 357 372 382 396 416 445 464 470 505 517 521 537 624 630 729 778 784 822 886 890 906 909 927 931 933 957 959 1003 1004 1007 1008 1022 1047 1064 1069 1096 1102 1114 1127 1136 1147 1179 1183 1192 1198 1203 1219 1310 1323 1340 1351 1363 1365 1378 1385 1391 1394 1399 1407 1410 1416 1418 1419 1424 1427 1428 1430 1433 1437 1439 1441 1447 1451 1459 1464 2853 2861 2866 2877 2881 2888 2911 2926 2936 2936 2937 2938 2944 2957 2966 2977 2991 2998 3001 3001 3008 3010 3018 3018 3021 3033 3043 3066 3074", "structure_Å": "Mo1 0.00 0.00 1.77; C2 3.75 -2.57 1.92; H3 4.34 -3.29 2.50; H4 4.20 -1.57 2.01; C5 2.27 -2.57 2.31; C6 1.88 -3.99 2.76; H7 0.81 -4.17 2.63; H8 2.42 -4.75 2.18; H9 2.14 -4.12 3.82; C10 2.00 -1.61 3.47; H11 0.98 -1.71 3.85; H12 2.70 -1.82 4.29; H13 2.18 -0.57 3.16; N14 1.50 -2.15 1.05; C15 -3.46 -2.12 2.60; H16 -3.72 -1.06 2.46; H17 -3.69 -2.67 1.67; H18 -4.10 -2.54 3.40; C19 -1.98 -2.29 2.96; C20 -1.67 -3.80 3.02; H21 -1.51 -4.22 2.01; H22 -0.78 -4.00 3.63; H23 -2.51 -4.34 3.48; C24 -1.79 -1.71 4.37; H25 -2.17 -0.69 4.44; H26 -0.73 -1.72 4.68; H27 -2.34 -2.33 5.09; N28 -1.14 -1.60 1.95; C29 -0.30 1.38 4.37; H30 -0.81 0.86 5.20; H31 0.75 1.05 4.36; H32 -0.32 2.46 4.60; N33 -0.95 1.10 3.10; C34 -2.30 1.61 3.09; H35 -2.32 2.72 3.07; H36 -2.85 1.24 2.21; H37 -2.85 1.30 4.00; C38 3.11 1.55 2.48; H39 3.79 2.38 2.21; H40 3.55 0.63 2.08; H41 3.06 1.49 3.58; N42 1.78 1.77 1.90; C43 1.31 3.11 2.32; H44 0.27 3.28 1.99; H45 1.33 3.22 3.42; H46 1.96 3.90 1.90; Mo(s) -0.81 0.72 -0.46; Mo(s) 1.91 -0.95 -0.53; Si(s) -1.07 -1.82 0.19; Si(s) 1.69 1.58 0.08; Si(s) 3.65 -2.98 0.06; Mo(s) 0.87 -3.66 -0.48"}}, "notes": ["Whatever has over nine atoms other than H is in a wider cell than the rest. Each energy is taken against its own cell's clean slab."], "run_times": ["a search for a fragment's poses with the learned potential PET-MAD (154 atoms): 1,707 s on 16 vCPUs (AMD EPYC).", "a search for a step's saddles with the learned potential PET-MAD (154 atoms): 3,619 s on 16 vCPUs (Intel Xeon).", "rev-vdW-DF2 search for a saddle and its ends in our DFT code, with the learned potential PET-MAD choosing the steps (154 atoms): 4,305 s on 16 vCPUs (AMD EPYC).", "rev-vdW-DF2 relaxation of a slab in our DFT code (108 atoms): 55 s on 16 vCPUs (AMD EPYC).", "rev-vdW-DF2 single point on a slab in our DFT code, with a search for lower electronic states, 3 runs (108 to 154 atoms): 33 to 350 s each on 16 vCPUs (AMD EPYC).", "r²SCAN+rVV10 single point on a slab in our DFT code, with a search for lower electronic states, 2 runs (108 to 154 atoms): 122 to 572 s each on 16 vCPUs (AMD EPYC, Intel Xeon).", "optB88-vdW single point on a slab in our DFT code, with a search for lower electronic states, 2 runs (108 to 154 atoms): 48 to 72 s each on 16 vCPUs (AMD EPYC).", "RPBE single point on a slab in our DFT code, with a search for lower electronic states, 2 runs (108 to 154 atoms): 31 to 55 s each on 16 vCPUs (AMD EPYC).", "searches for saddles and their ends with a learned potential, and not DFT (154 atoms): 26 s on one shared H100.", "rev-vdW-DF2 force constants of an adsorbate by finite differences in our DFT code, 8 runs (154 atoms): 1,057 to 2,727 s each on 16 vCPUs (AMD EPYC, Intel Xeon)."]}